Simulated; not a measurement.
{"material": "amorphous SiO₂/largely crystalline HfO₂ with an oxide layer of 50% Ga and 50% Sn, at 3.6×10¹⁴ cations/cm²", "family": "thinner and thicker dipole layers between amorphous silica and largely crystalline hafnia", "design": {"dopant": "Sn", "codopant": "Ga", "share": 50, "cations": 4}, "added_cations_1e14_per_cm2": {"Ga": 1.81, "Sn": 1.81}, "method": "Learned potentials made this structure. NEP89 quenched the two films, and PET-MAD relaxed them, and then, with every mass set to 25 u, melted the middle of the stack at 5000 K, held it at 3200 K for 4.5 ps, cooled it to 1400 K in 9 ps and then to 100 K, and relaxed it. r²SCAN at 500 eV (PAW, Γ point, dipole correction) then relaxed it for up to 12 steps, towards 0.12 eV/Å. Atoms tagged 0 stayed where the potentials put them, and those tagged 2 moved as one body. The undoped stacks' and crystalline oxides' values were calculated beforehand in the DFT code, with the same PAW files. A threshold shift is the vacuum step of a blank, which is the same stack with a layer of HfO₂, less this stack's. The blank's layer has as many cations as this one. What HSE06 adds to the blank is taken from a blank with eight. No cell was tested for whether bonds still join the silica to the hafnia.", "check_against_measurements": "At this dose the method failed its check. With La, Al and Y, mean shifts from the blank were 0.165 V off, where predicting no shift gives 0.166, though the three came out in the measured order. From the stack with no layer, which wasn't the check's zero, they were 0.05 V off. The measured values were interpolated or scaled from other doses, and the other elements and quantities are unchecked at this one. No measured shift was compared for Ga. No measured shift was compared for Sn.", "limits": "There is no silicon channel, gate metal or fixed charge, and the layer was put at the interface by hand. The potentials have no explicit long-range electrostatics. PET-MAD's energies favour large dipoles more than r²SCAN's do, so it probably exaggerates differences between layers. The slab's free faces can set its gap. The melt's height is fixed by an assumed volume for each oxide, which the added thickness mostly repeats.", "note": "This is one small glass. Its step scatters from glass to glass by 0.6 to 1.2 V, depending on the layer, so only the mean of many is a prediction. A state's shares are as the DFT code divides it among the atoms, and another division would give other shares.", "zero_of_the_shifts": "The blank only adds HfO₂ to HfO₂, which should shift nothing, yet its vacuum step lies 0.21 ± 0.05 V from that of the stack with no layer, for an unknown cause. So the zero of these shifts is unsure by about that much, and those from the blank were mostly more negative than the measured ones.", "threshold_shift_of_all_cells_V": {"mean": 0.028, "standard_error": 0.079, "cells": 119, "mean_from_the_stack_with_no_layer": 0.277}, "r2SCAN": {"vacuum_step_hafnia_less_silica_eV": -0.939, "slab_gap_eV": 3.07, "highest_filled_state_shares": {"Si": 0.0, "O": 0.96, "Hf": 0.04, "Sn": 0.0, "Ga": 0.0}, "lowest_empty_state_shares": {"Si": 0.02, "O": 0.58, "Hf": 0.1, "Sn": 0.26, "Ga": 0.04}, "threshold_shift_V": -0.407, "largest_force_left_eV_per_angstrom": 0.067, "dopants": {"Ga": {"effective_coordination_number": 3.78, "oxygen_bond_angstrom": 1.878, "share_of_its_oxygens_on_Si": 0.25, "share_of_its_oxygens_on_Hf": 0.88}, "Sn": {"effective_coordination_number": 4.88, "oxygen_bond_angstrom": 2.042, "share_of_its_oxygens_on_Si": 0.2, "share_of_its_oxygens_on_Hf": 0.9}}, "Si_O_Si_bridges": 43, "oxygens_on_one_Si": 10, "O_O_bonds": 0}, "structure_from_the_learned_potentials": {"cell_angstrom": [10.5, 10.5, 28.0], "elements": "Si O Si O O Si Si O Si O O O O Si O Si O O O O Si O Si O O Si Si Si O O O O Si O O Si O O O Si O O O Si O Si O O O O O O O Si Si O O O O O O O Si Si Si O Si O O Si O O Hf Hf Hf Hf Hf O O O Hf Hf O Hf Hf O O O O O O Hf O O O O O O Hf Hf O Hf O O O O O O Hf O O O Hf O Hf O Hf Hf O O O O O Hf O Hf O O O O O Hf Hf O Hf Hf O O O O O O O O Sn Sn Ga O O O Ga O O O O", "tags": "11110010100100000000010111100001010100101010001010110011000111111111001122212222211122112112121211111212111212122212112122121212122112212111212211111111111", "positions_angstrom": [[7.819, 5.091, 9.018], [0.446, 4.319, 18.832], [3.997, 10.175, 12.973], [1.475, 7.761, 18.999], [0.617, 8.298, 5.824], [5.634, 7.336, 8.504], [7.031, 3.868, 11.896], [6.863, 6.361, 8.954], [6.08, 6.272, 13.256], [8.092, 10.269, 7.9], [0.619, 5.64, 5.96], [4.765, 5.312, 13.744], [3.835, 1.949, 5.334], [0.667, 4.243, 6.79], [4.625, 6.351, 7.678], [8.202, 0.136, 6.306], [4.425, 3.103, 7.575], [7.179, 9.641, 5.494], [0.771, 4.534, 8.388], [8.822, 2.155, 8.534], [4.677, 1.736, 8.413], [7.467, 4.259, 10.373], [8.435, 2.931, 7.167], [2.466, 9.708, 10.034], [7.236, 5.19, 12.875], [4.106, 3.989, 12.85], [2.752, 0.779, 10.555], [1.352, 7.004, 6.42], [7.817, 1.752, 6.183], [5.42, 7.312, 5.332], [9.778, 3.491, 6.467], [6.45, 7.475, 14.258], [3.579, 0.453, 5.976], [9.168, 10.192, 12.522], [2.006, 3.444, 6.357], [5.918, 8.34, 11.208], [9.753, 10.49, 5.825], [1.272, 7.04, 8.053], [3.396, 0.922, 12.068], [5.799, 8.831, 5.898], [5.172, 8.191, 9.791], [2.869, 7.014, 5.871], [5.396, 3.524, 11.983], [7.788, 0.97, 8.948], [6.238, 1.427, 8.737], [0.658, 9.84, 6.322], [9.31, 5.829, 9.094], [2.009, 0.063, 5.767], [1.193, 6.046, 10.495], [0.725, 9.852, 7.93], [8.023, 0.487, 10.429], [1.301, 4.562, 14.729], [3.978, 0.544, 7.554], [3.627, 3.347, 6.179], [1.563, 5.468, 11.96], [1.149, 1.114, 10.183], [5.976, 8.555, 7.491], [4.214, 4.76, 5.58], [7.401, 4.099, 7.69], [3.649, 3.14, 14.208], [2.132, 6.549, 12.987], [3.784, 1.733, 9.758], [10.296, 4.686, 14.082], [0.464, 5.956, 9.052], [8.75, 9.689, 11.075], [5.584, 6.908, 11.873], [0.908, 10.065, 9.538], [0.101, 4.88, 12.502], [4.566, 9.791, 5.416], [4.319, 6.324, 6.076], [10.104, 9.323, 10.213], [2.777, 4.305, 11.959], [6.865, 4.35, 21.136], [9.452, 2.597, 22.235], [4.202, 9.599, 22.227], [8.944, 1.374, 13.535], [9.454, 9.597, 22.232], [8.305, 0.85, 22.66], [5.456, 6.098, 20.652], [2.734, 6.099, 20.847], [1.618, 4.35, 21.138], [0.637, 9.687, 18.45], [8.368, 2.937, 17.52], [8.07, 4.378, 16.141], [9.451, 6.096, 22.234], [5.496, 4.353, 22.611], [9.527, 8.271, 18.331], [7.652, 0.51, 14.648], [0.246, 7.852, 22.601], [3.446, 5.406, 16.12], [0.741, 2.511, 16.779], [1.618, 7.85, 21.131], [6.242, 5.305, 16.62], [8.304, 4.35, 22.662], [0.501, 9.332, 16.472], [0.245, 4.345, 22.608], [4.962, 2.289, 17.09], [2.687, 7.905, 15.41], [1.459, 2.42, 15.043], [4.9, 3.98, 15.755], [0.453, 0.907, 14.155], [6.867, 7.845, 21.132], [0.82, 6.561, 16.885], [2.731, 2.602, 20.851], [6.855, 0.813, 18.945], [2.666, 9.318, 13.17], [7.925, 2.634, 12.387], [0.207, 2.592, 20.652], [9.732, 7.633, 16.016], [7.986, 6.096, 20.841], [4.376, 6.778, 18.208], [5.453, 2.608, 20.651], [6.869, 0.85, 21.133], [2.731, 9.6, 20.839], [2.772, 7.452, 17.376], [5.494, 0.851, 22.6], [7.8, 9.587, 18.18], [6.592, 9.412, 14.955], [8.305, 7.843, 22.66], [6.684, 3.456, 15.065], [7.981, 2.602, 20.846], [3.055, 7.854, 22.658], [9.315, 5.672, 14.938], [4.202, 2.601, 22.237], [9.425, 0.387, 18.319], [1.616, 0.85, 21.133], [9.719, 3.198, 14.488], [3.055, 0.848, 22.658], [8.649, 5.909, 17.495], [0.204, 9.601, 20.647], [5.496, 7.85, 22.604], [6.155, 6.154, 18.482], [10.321, 2.369, 18.497], [3.054, 4.353, 22.668], [4.204, 6.1, 22.237], [10.326, 6.199, 18.601], [5.454, 9.596, 20.644], [6.944, 7.92, 18.991], [1.334, 0.998, 19.004], [6.566, 4.236, 19.03], [0.211, 6.095, 20.654], [8.048, 8.777, 16.264], [0.245, 0.845, 22.606], [7.978, 9.597, 20.85], [1.402, 9.498, 14.656], [4.155, 0.341, 16.676], [2.511, 6.157, 14.716], [2.584, 0.788, 15.552], [5.891, 9.855, 16.807], [10.455, 8.155, 14.301], [6.593, 2.505, 18.344], [4.785, 10.386, 14.431], [3.02, 9.492, 17.659], [7.547, 8.565, 11.122], [5.236, 9.511, 12.11]]}, "structure_after_r2SCAN": {"cell_angstrom": [10.5, 10.5, 28.0], "elements": "Si O Si O O Si Si O Si O O O O Si O Si O O O O Si O Si O O Si Si Si O O O O Si O O Si O O O Si O O O Si O Si O O O O O O O Si Si O O O O O O O Si Si Si O Si O O Si O O Hf Hf Hf Hf Hf O O O Hf Hf O Hf Hf O O O O O O Hf O O O O O O Hf Hf O Hf O O O O O O Hf O O O Hf O Hf O Hf Hf O O O O O Hf O Hf O O O O O Hf Hf O Hf Hf O O O O O O O O Sn Sn Ga O O O Ga O O O O", "tags": "11110010100100000000010111100001010100101010001010110011000111111111001122212222211122112112121211111212111212122212112122121212122112212111212211111111111", "positions_angstrom": [[7.835, 5.097, 8.998], [0.236, 4.092, 19.013], [3.878, 9.973, 13.043], [1.075, 7.641, 19.13], [0.617, 8.298, 5.824], [5.634, 7.336, 8.504], [7.036, 3.733, 11.789], [6.863, 6.361, 8.954], [6.112, 6.058, 13.186], [8.092, 10.269, 7.9], [0.619, 5.64, 5.96], [4.797, 5.135, 13.632], [3.835, 1.949, 5.334], [0.667, 4.243, 6.79], [4.625, 6.351, 7.678], [8.202, 0.136, 6.306], [4.425, 3.103, 7.575], [7.179, 9.641, 5.494], [0.771, 4.534, 8.388], [8.822, 2.155, 8.534], [4.677, 1.736, 8.413], [7.534, 4.206, 10.315], [8.435, 2.931, 7.167], [2.482, 9.588, 9.97], [7.284, 4.998, 12.818], [4.126, 3.858, 12.71], [2.779, 0.643, 10.526], [1.352, 7.004, 6.42], [7.817, 1.752, 6.183], [5.42, 7.312, 5.332], [9.778, 3.491, 6.467], [6.45, 7.217, 14.246], [3.579, 0.453, 5.976], [9.302, 10.112, 12.424], [2.006, 3.444, 6.357], [5.92, 8.214, 11.247], [9.753, 10.49, 5.825], [1.272, 7.04, 8.053], [3.44, 0.68, 12.024], [5.799, 8.831, 5.898], [5.183, 8.176, 9.815], [2.869, 7.014, 5.871], [5.396, 3.454, 11.774], [7.788, 0.97, 8.948], [6.238, 1.427, 8.737], [0.658, 9.84, 6.322], [9.315, 5.852, 9.064], [2.009, 0.063, 5.767], [1.167, 6.02, 10.521], [0.725, 9.852, 7.93], [8.038, 0.405, 10.397], [1.145, 4.368, 14.789], [3.978, 0.544, 7.554], [3.627, 3.347, 6.179], [1.541, 5.374, 11.971], [1.166, 0.99, 10.221], [5.976, 8.555, 7.491], [4.214, 4.76, 5.58], [7.401, 4.099, 7.69], [3.771, 2.893, 13.979], [2.082, 6.388, 13.081], [3.781, 1.662, 9.764], [10.186, 4.504, 14.045], [0.47, 5.955, 9.06], [8.77, 9.6, 11.02], [5.681, 6.722, 11.789], [0.916, 9.97, 9.532], [0.071, 4.781, 12.495], [4.566, 9.791, 5.416], [4.319, 6.324, 6.076], [10.103, 9.192, 10.146], [2.77, 4.24, 11.874], [6.374, 4.13, 21.252], [8.961, 2.377, 22.35], [3.71, 9.379, 22.343], [8.82, 1.19, 13.473], [8.963, 9.376, 22.348], [7.814, 0.63, 22.776], [4.964, 5.878, 20.767], [2.243, 5.879, 20.963], [1.127, 4.13, 21.254], [0.039, 9.498, 18.628], [8.049, 2.783, 17.696], [7.884, 4.215, 16.255], [8.96, 5.875, 22.35], [5.005, 4.132, 22.727], [9.1, 8.032, 18.421], [7.474, 0.215, 14.427], [-0.246, 7.632, 22.716], [3.386, 4.943, 15.942], [0.296, 2.377, 16.872], [1.127, 7.63, 21.247], [6.074, 5.043, 16.736], [7.813, 4.13, 22.778], [0.476, 9.015, 16.697], [-0.246, 4.125, 22.724], [4.862, 2.099, 17.013], [2.502, 7.692, 15.484], [1.147, 2.249, 15.206], [4.838, 3.69, 15.592], [0.207, 0.636, 14.391], [6.376, 7.624, 21.248], [0.651, 6.379, 16.982], [2.24, 2.382, 20.967], [6.417, 0.588, 19.042], [2.476, 9.243, 13.273], [7.856, 2.447, 12.272], [-0.284, 2.372, 20.768], [9.514, 7.366, 16.102], [7.495, 5.876, 20.956], [3.788, 6.448, 18.187], [4.961, 2.388, 20.767], [6.377, 0.63, 21.249], [2.24, 9.38, 20.955], [2.402, 7.606, 17.492], [5.003, 0.631, 22.715], [7.335, 9.33, 18.214], [6.474, 9.153, 14.916], [7.814, 7.622, 22.776], [6.718, 3.292, 14.998], [7.489, 2.381, 20.962], [2.564, 7.633, 22.774], [9.178, 5.415, 14.956], [3.711, 2.381, 22.353], [8.938, 0.19, 18.325], [1.124, 0.629, 21.249], [9.71, 2.951, 14.306], [2.564, 0.628, 22.774], [8.601, 5.719, 17.472], [-0.288, 9.381, 20.763], [5.004, 7.63, 22.72], [5.561, 5.897, 18.575], [9.936, 2.192, 18.623], [2.563, 4.133, 22.784], [3.712, 5.88, 22.352], [10.144, 5.974, 18.68], [4.963, 9.375, 20.76], [6.434, 7.643, 19.017], [0.852, 0.777, 19.113], [6.11, 4.014, 19.144], [-0.281, 5.875, 20.77], [7.869, 8.576, 16.28], [-0.246, 0.624, 22.722], [7.486, 9.377, 20.966], [1.192, 9.314, 14.755], [4.07, 0.226, 16.603], [2.385, 5.934, 14.817], [2.405, 0.737, 15.656], [5.791, 9.7, 16.769], [10.242, 8.001, 14.419], [6.281, 2.301, 18.438], [4.617, 10.19, 14.528], [3.11, 9.431, 17.719], [7.531, 8.526, 11.169], [5.172, 9.221, 12.309]]}, "run_times": ["melt and quench of 2 cells with the learned potential PET-MAD, 64 runs (155 atoms): 1,915 to 4,981 s each on 4 vCPUs (AMD EPYC, Intel Xeon).", "r²SCAN relaxation, 128 runs (155 atoms): 108 to 999 s each on 16 vCPUs (AMD EPYC, Intel Xeon).", "HSE06 single point, 4 runs (155 atoms): 549 to 798 s each on 16 vCPUs (AMD EPYC, Intel Xeon)."]}